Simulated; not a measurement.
{"formula": "YPdAl11", "space_group": "C2/m", "property": "plasma frequency and Fermi velocity", "method": {"name": "r²SCAN", "program": "The DFT code and BoltzTraP2 26.3.1", "known_error": "In our tests on 28 metals, its plasma frequencies missed the measured ones by 13% in the median and were mostly too high, most of all in the magnets Fe and FeSn, at 1.7 and 2.6 times the measured."}, "notes": ["BoltzTraP2 interpolated the bands from 5863 irreducible k-points. The sums over the Fermi surface are at 300 K, without spin–orbit coupling. The plasma frequency is Drude's, unscreened. All electrons are taken to have one mean free path λ, which isn't calculated. Correlations that make electrons heavier are left out."], "values": {"plasma_frequency_eV": 5.9, "rms_fermi_velocity_1e5_m_per_s": 7.33, "resistivity_times_mean_free_path_1e-16_ohm_m2": 11.1, "lowest_plasma_frequency_eV": 4.75, "highest_plasma_frequency_eV": 6.96, "resistivity_times_mean_free_path_along_best_axis_1e-16_ohm_m2": 8.35, "resistivity_times_mean_free_path_along_worst_axis_1e-16_ohm_m2": 15.9}, "structure": {"cell": {"a": 5.176, "b": 12.646, "c": 7.153, "beta": 109.85}, "sites": [["Y", "2a", 0, 0, 0], ["Pd", "2d", 0, 0.5, 0.5], ["Al", "2c", 0, 0, 0.5], ["Al", "4e", 0.25, 0.25, 0], ["Al", "8j", 0.1082, 0.3914, 0.2227], ["Al", "8j", 0.1722, 0.177, 0.3548]], "relaxed_in": "r²SCAN", "starting_structure": "a calculated one from the Alexandria database"}, "ground_state": {"method": "r²SCAN", "program": "dft", "energy_above_hull_meV_per_atom": 80, "magnetic_order": "none"}, "notes_on_the_results": {"notes": ["The plasma frequency is 6.96 eV at 16° from the normal to the ab plane, 5.78 at 16° from a and 4.75 along b, with a root mean square of 5.90. On their own k-mesh, these sums have 0.42 states per eV and atom at the Fermi level.", "The resistivity times λ is 8.35 × 10⁻¹⁶ Ω m² at 16° from the normal to the ab plane, 11.5 at 16° from a and 15.9 along b, with a harmonic mean of 11.1."]}, "run_times": {"this_property": ["r²SCAN single point with band energies, 13 runs (13 atoms, 240 k-points): from 9 s (bands at 320 k-points) to 55 s (bands at 1,466 k-points) on 16 vCPUs, summing to 4.4 min.", "BoltzTraP2, band interpolation and Boltzmann transport, 4 runs (13 atoms): from 11 s (8 bands, 296 irreducible k-points) to 45 s (9 bands, 2,051 irreducible k-points) on 4 vCPUs (AMD EPYC), summing to 83 s.", "BoltzTraP2, band interpolation and Boltzmann transport (13 atoms, 9 bands, 5,863 irreducible k-points): 95 s on 32 vCPUs (AMD EPYC).", "Together these used 2.1 vCPU-hours."]}}